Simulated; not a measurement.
{"material": "amorphous Zn₇₄Hf₂₆ oxide", "family": "amorphous oxide semiconductors", "design": {"base": "Zn", "second": "Hf", "second_percent": 26, "third": null, "third_percent": 0, "fourth": null, "fourth_percent": 0}, "nominal_atomic_percent": {"Hf": 11.5, "O": 55.75, "Zn": 32.74}, "method": "The learned potential PET-MAD-S 1.6 cooled 6 melts of about 100 atoms (starting temperature 3700 to 4300 K) at 80 to 96 K/ps, with its pressure corrected to DFT's, to 45% of their starting temperature, and then to 300 K in a few ps. r²SCAN+rVV10 then relaxed each glass's atoms and volume at 0 K. Springs kept the hot anions from pairing. So fast a quench leaves more disorder than a real glass has, and the composition may really crystallise or unmix. VASP then calculated the cells in r²SCAN+rVV10 at one k-point, without spin. A cell counts as relaxed if no force is over 0.15 eV/Å. A learned potential proposes how the ions follow a strain or a field, and directions in which it slides are pinned. That can leave one cell's modulus a fifth too high. The moduli are Voigt's averages, an upper bound. Neighbours are counted within 1.32 times the cation's usual distance to its three nearest anions, and their means are over the cations. The mean bond length averages each kind of bond's median. The formation energy is from the elements' crystals and molecules, whose runs had their own cutoff and k-meshes, with no correction. The electrons' responses are plain r²SCAN's. ε∞ is from our DFT code, by perturbation theory on a 3×3×3 mesh, with the cells as VASP had relaxed them. The ions' part of κ is VASP's, with Born charges from a finite field at one k-point. The spectrum is VASP's, of independent electrons on a 3×3×3 mesh, with the empty bands raised by HSE06's shift. Tauc's line is fitted where α is 30,000 to 200,000 per cm, and no gap is given where it ends well below the cells' lowest transitions. The index is at 633 nm, from our DFT code's ε∞, with that spectrum's dispersion.", "check_against_measurements": {"summary": "Against measurements on dense films and bulk glasses of oxides and oxynitrides, this method's mean error, and its root-mean-square error in a change, were: density 1% low and 5% (45 cases); Young's modulus 18% low and 21% (29 cases); index 1% high and 3% (34 cases); dielectric constant κ 3% low and 37% (76 cases); Tauc gap 13% low and 23% (31 cases, and 1 with no value). Over amorphous materials of all sorts, they were 1% high and 2% for 50 bond lengths, and 1% high and 13% for 53 coordination numbers. No formation energy or thermal conductivity was compared. Those cases had ε∞ from VASP's finite field at one k-point, so the index and κ with our DFT code's ε∞ haven't been compared with measurements.", "properties": {"density": {"bar": "met", "least_change_taken_as_resolved": "12%"}, "Young's modulus": {"bar": "missed, with an error in a change of 21% (23% among films), against a bar of 11% and 64% for predicting no change", "least_change_taken_as_resolved": "26%"}, "refractive index": {"bar": "missed, with an error in a change of 4.1% among films, against a bar of 3.5% and 19% for predicting no change", "least_change_taken_as_resolved": "7%"}, "dielectric constant κ": {"bar": "missed, with an error in a change of 37% (45% among films), against a bar of 15% and 90% for predicting no change", "least_change_taken_as_resolved": "57%"}, "mean bond length": {"bar": "missed, with an error in a change of 2.7% among films, against a bar of 2% and 22% for predicting no change", "least_change_taken_as_resolved": "4%"}, "mean coordination number": {"bar": "missed, with an error in a change of 13% (15% among films), against a bar of 10% and 69% for predicting no change", "least_change_taken_as_resolved": "17%"}}}, "density_g_per_cm3": {"mean": 6.875, "standard_error": 0.027, "cells": 6}, "youngs_modulus_gpa": {"mean": 103.121, "standard_error": 2.339, "cells": 6}, "refractive_index": {"mean": 2.056, "standard_error": 0.006, "cells": 4}, "static_dielectric_constant": {"mean": 15.677, "standard_error": 0.559, "cells": 4}, "mean_coordination": {"mean": 4.672, "standard_error": 0.028, "cells": 6}, "mean_bond_length_angstrom": {"mean": 2.022, "standard_error": 0.003, "cells": 6}, "formation_energy_ev_per_atom": {"mean": -2.275, "standard_error": 0.005, "cells": 6}, "reuss_lower_bound_on_youngs_modulus_gpa": 97.032, "neighbours": {"Hf": {"O": {"number": 5.942, "median_distance_angstrom": 2.086}}, "O": {"Hf": {"number": 1.228, "median_distance_angstrom": 2.086}, "Zn": {"number": 2.479, "median_distance_angstrom": 1.991}}, "Zn": {"O": {"number": 4.224, "median_distance_angstrom": 1.991}}}, "notes_on_the_results": {"remarks": ["HSE06's highest filled and lowest empty levels at Γ, which may be a defect's, lie 3.40, 3.14, 3.31, 3.48 eV apart in the cells. It puts the six levels on each side of the gap 1.28 eV further apart, on average, than r²SCAN does.", "No Tauc gap is given, since the fitted line ends below the cells' lowest transitions.", "The cells' own indices are 2.053, 2.067, 2.062, 2.041, and those cells' mean density is 6.844 g/cm³."]}, "run_times": ["melt and quench on the learned potential PET-MAD-S 1.6 (99 atoms): 2,314 s on 16 vCPUs (AMD EPYC).", "r²SCAN response to a field in our DFT code, 4 runs (97 to 102 atoms): 28 to 47 s each on one H100."]}